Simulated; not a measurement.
{"film": "amorphous Ga–Sn oxide (Ga:Sn = 1:1)", "defect": "one H in an oxygen vacancy", "series": "Single H atoms in oxygen vacancies in amorphous Ga–Sn oxide (Ga:Sn = 1:1), from site to site", "method": "Plane-wave PAW DFT in our DFT code, at the one k-point (¼, ¼, ¼) and at the film's own fixed lattice. r²SCAN found the structures, with the middle of a smooth cutoff at 330 eV in the searches and then at 540 eV. HSE06, DD-PBE0 and HISS are single points at those structures, at 510 eV. DD-PBE0 has 1/ε∞ = 0.279 of exact exchange, by the film's calculated ε∞, and HISS is a double range-separated hybrid. An even number of electrons was relaxed without spin, and then tested for a lower magnetic state in r²SCAN, but in the hybrids only at saddles with a narrow gap. \"HSE06, relaxed\" is no single point, but has each structure converged again in HSE06. At each charge DFT relaxed starting structures about the site, and for a full shell that stayed there a learned potential proposed more. The lowest form at the site was taken, which needn't be the lowest in the cell. Where hops were searched, it then settled, step by step, into any lower minimum that it reaches with its electrons kept, either over less than 0.2 eV or, if that minimum is no hop away, by a way no higher than its lowest hop. Values are for the settled form unless they say otherwise. Only forms with the H on metal were searched, and a hydroxyl beside trapped electrons may lie lower, as one did by 1.1 eV in r²SCAN in a cell of amorphous SnO₂. Further electrons count as the defect's if a metal within 4.2 Å of the H has a good share of them, so their trap may be a new bond beside it. Some starts at −1 moved metals, an O or the H by 1 to 3 Å to make room for one, and how fast such a form arises is unknown. The learned potential followed up only the first round of those starts, and only where that gave a new or lower form. A formation energy has the Fermi level at the conduction edge, counts O from ½O₂ and H from ½H₂ at rest, and has Kumagai and Oba's correction for a charge's images. A level (q/q′) is the Fermi level at which those charges tie. Levels are counted from the same method's conduction edge in the perfect cell, with its atoms at rest, so a negative one is in the gap and a positive one in the band. That edge is at Γ, from a 2×2×2 mesh. Electrons that spread over more than a quarter of the atoms are the band's, and give no value. Atoms' shares and charges, lengths and harmonic wavenumbers are r²SCAN's. A free energy adds the ideal gas and three modes for each atom that comes or goes, and no other change in the film's vibrations or edges. To see whether the glass itself had relaxed, each full shell's form was undone, with any missing O put back in the best of up to 25 holes. A form one hop away wasn't, and may include such a gain. It's the end of one of the lowest few hops, and others may end lower. A metal counts as bonded to O and to H within 2.35 and 2.2 Å for Ga and 2.6 and 2.35 Å for Sn. A bond to O is broken or made if it passes that by 0.15 Å on both sides. Coordinates are in Å from the O, the vacant site, the H or the middle of two H.", "film's_making": "The film is modelled by 6 cubic and periodic cells of 154 atoms, with no surface and no hydrogen of their own. They're fully oxidised (Ga at +3, Sn at +4), so no cation dopes them, and they have no carriers. A learned potential cooled each from a melt, at 30 K/ps from 1,900 to 700 K, at no pressure. Its cations began mixed at random, and cells so small can't show whether they would separate. r²SCAN relaxed the cells to zero pressure, though a cube keeps a shear stress, mostly of 1 to 2 GPa, and aged them: it put a vacancy (neutral, and +2) or a proton at each O, or a hydride beside each metal atom, relaxed, undid that and relaxed again, and kept forms that were over 0.04 eV lower with no O–O or metal–metal bond. A wider search can still find lower ones. A sputtered or ALD film isn't made so, and its structure may differ.", "known_errors": "A random sample of defects was repeated, across some tens of amorphous oxides of In or Sn with various other cations. At the same structures, 34 r²SCAN levels differed in VASP by 0.03 eV, and 70 formation energies by 0.05 (root mean squares; 2 and 4% of the gap). From each method's conduction edge, 136 levels lay on average 0.53 eV higher in r²SCAN than in the RPA with G₀W₀'s edge, and 0.38 higher in HSE06 (20 and 14% of G₀W₀'s gap). DD-PBE0's and HISS's differed from the RPA's by 2 and 4% of it (root mean squares), though their gaps are 19 and 23% wider. None of those was a one-electron level, or that of a hydroxyl's own search. The following tests are of the same methods in amorphous In–Ga–Zn oxides, and not in this film. At 34 sites r²SCAN's search was repeated with twice the effort and another seed. Of their 60 forms, 49 kept their energy within 0.05 eV. Seven came out lower, by up to 0.4 eV (about 30% of r²SCAN's gap), and four higher, by up to 0.75. Forms in five compositions were relaxed again in cells eight times as large, in r²SCAN at the lower cutoff and with no new search. Some bare vacancies then gave their electrons to the band, and fell by 0.4 to 1.5 eV (30% of r²SCAN's gap or more), so the small cell can hold forms that a film wouldn't. They were all three neutral ones whose filled level lay within 0.3 eV of the conduction edge, three of 13 from there to 0.7, and seven of nine at +1 within 0.6, but none of 13 deeper forms. With electrons kept at the defect, 39 levels moved by 0.05 eV (root mean square; 4% of that gap), and 81 formation energies by 0.06, but 20 others, in which more than five atoms move over 0.5 Å, by 0.18 (15%). Those tests were made before starts that rearrange the film were added at −1. With about twice the starts, that form's energy then stayed within 0.05 eV at 11 of 16 sites, fell at two, by up to 0.7 eV (about half of r²SCAN's gap), and rose at three, by up to 0.5. In cells eight times as large, 20 forms with two electrons trapped beside one H were relaxed again too. Five of the nine whose filled level lay over r²SCAN's conduction edge or within 0.3 eV of it gave them to the band, but none of 11 deeper ones. With their electrons kept, their levels moved by 0.05 eV (root mean square; 3% of r²SCAN's gap).", "lab_check": "Nothing that this method gives for defects in this film has been checked against measurements. Against six measured amorphous oxides with Sn or Mg, HSE06's gaps were on average 31% too narrow, and HISS's and DD-PBE0's 12 and 15% off (root mean squares). What follows is of the same method in oxides of In, Ga and Zn alone. We found no measured thermodynamic level or formation energy of this defect in an amorphous film, so those and their trends with composition are unchecked. In crystalline ZnO, r²SCAN makes H on an O site a shallow donor, as is observed. Five of hydrogen's harmonic wavenumbers in crystalline ZnO and In₂O₃ were 5.3% from measured ones in r²SCAN (root mean square, with the stretches' anharmonicity taken out), which just misses our bar of 5%. This defect's two were 8% low and 5% high. HSE06's gap of amorphous InGaZnO₄ is 21% under measured ones, and DD-PBE0's and HISS's are 8 to 9% over.", "cell": {"atoms": "Ga28 Sn28 O98", "side_Å": 12.46, "film's_density_g/cm³": 5.95}, "site": "cell 2, site 65 (GaSn2), an O that was chosen at random, apart from its cell's others", "that_O_in_the_perfect_film": {"its_metals_(and_how_many_O_each_has)": "Ga at 1.85 Å (4 O), Sn at 2.07 Å (6 O), Sn at 2.09 Å (6 O)", "Bader_charge_e": -1.32, "electron's_potential_energy_over_the_mean_at_O_eV": -0.19, "atoms_within_3.5_Å_xyz": "O 0.00 0.00 0.00; Ga -0.43 -0.42 1.76; Sn 0.56 1.99 -0.11; Sn -0.38 -1.25 -1.62; O 1.43 1.52 1.67; O -1.63 -2.21 -0.42; O 1.21 -2.45 -0.93; O -1.36 2.57 0.23; O -1.39 1.03 2.38; O 0.29 2.07 -2.11; O -1.88 0.04 -2.35; O 1.12 -0.50 -2.85; O 1.02 -0.89 2.80; O 2.47 1.79 -0.93; O -1.51 -1.75 2.39; Ga -2.81 1.63 1.25"}, "cell's_gap_eV": {"r²SCAN": 1.68, "HSE06": 2.74, "DD-PBE0": 3.73, "HISS": 3.74, "HSE06, relaxed": 2.8}, "calculated_static_permittivity_in_the_correction": 12.2, "charges": [{"charge": "+1", "starting_structures": "28", "hydrogen_is": "H on metal", "hydrogen": [{"nearest_O_Å": 2.429, "its_metals": "Sn at 1.88 Å (5 O), Sn at 1.96 Å (5 O)", "Bader_charge_e": -0.5}], "from_the_chosen_site_Å": 0.57, "film's_change": {"furthest_move": "O by 0.89 Å", "move_over_0.5_Å": "2 O", "bonds_broken": "1 Ga–O", "bonds_made": "1 Ga–O and 1 Sn–O"}, "atoms_within_3.5_Å_xyz": "H 0.00 0.00 0.00; Sn 0.36 1.83 0.23; Sn -0.49 -1.43 -1.26; O -1.59 -1.78 0.47; Ga -0.90 -0.97 2.10; O 1.21 1.26 1.98; O 2.23 1.48 -0.63; O 0.94 -0.69 -2.49; O -2.03 -0.18 -1.91; O -1.56 2.24 0.74; O 1.03 -2.62 -0.41; O -0.15 2.34 -1.64; O 0.74 -1.32 2.83; O -1.60 0.59 2.74; Ga 2.14 0.69 -2.33; Ga -1.66 1.61 -2.53", "H's_wavenumbers_cm⁻¹": [1592, 811, 735], "formation_energy_eV": {"r²SCAN": 3.79, "HSE06": 3.77, "DD-PBE0": 4.22, "HISS": 4.39, "HSE06, relaxed": 3.82}, "of_which_the_images'_correction_in_r²SCAN_eV": 0.12, "to_add_for_a_free_energy_eV": {"note": "Those two gases can't be in equilibrium together. In H₂, water sets a far lower potential for O, which wasn't calculated."}}, {"charge": "0", "starting_structures": "11, of which 9 gave electrons to the conduction band", "hydrogen_is": "H on metal", "hydrogen": [{"nearest_O_Å": 2.555, "its_metals": "Ga at 1.60 Å (3 O), Sn at 2.23 Å (4 O)", "Bader_charge_e": -0.45}], "trapped_electrons": {"of_the_highest_filled_level": "Sn with 5 O has 25% (and gains 0.43 e), Sn with 4 O has 7% (and gains 0.27 e)", "closest_of_those_metals": "Sn–Sn at 3.43 Å, against 3.66 in the perfect film"}, "from_the_chosen_site_Å": 0.33, "film's_change": {"furthest_move": "O by 3.28 Å", "move_over_0.5_Å": "7 O, 2 Ga and 2 Sn", "bonds_broken": "4 Ga–O and 4 Sn–O", "bonds_made": "6 Ga–O and 3 Sn–O"}, "trapped_electrons'_Kohn–Sham_level_eV": {"r²SCAN": -0.24, "HSE06": -0.7, "DD-PBE0": -1.55, "HISS": -1.18, "HSE06, relaxed": -0.83}, "formation_energy_eV": {"r²SCAN": 4.86, "HSE06": 4.94, "DD-PBE0": 5.07, "HISS": 5.7, "HSE06, relaxed": 4.91}}, {"charge": "−1", "starting_structures": "101, of which 35 gave electrons to the conduction band, 6 trapped their charge elsewhere in the film and 2 went to another place or bonding", "hydrogen_is": "H on metal", "hydrogen": [{"nearest_O_Å": 2.595, "its_metals": "Ga at 1.57 Å (3 O)", "Bader_charge_e": -0.44}], "trapped_electrons": {"of_the_highest_filled_level": "Sn with 4 O has 22% (and gains 0.74 e), Sn with 4 O has 12% (and gains 0.50 e)", "closest_of_those_metals": "Sn–Sn at 2.96 Å, against 3.66 in the perfect film"}, "from_the_chosen_site_Å": 0.36, "film's_change": {"furthest_move": "O by 3.30 Å", "move_over_0.5_Å": "7 O, 2 Ga and 2 Sn", "bonds_broken": "5 Ga–O and 5 Sn–O", "bonds_made": "6 Ga–O and 4 Sn–O"}, "atoms_within_3.5_Å_xyz": "H 0.00 0.00 0.00; Ga -0.42 -0.11 1.51; Sn -0.42 -1.38 -1.92; O -1.75 -1.85 -0.50; O 1.52 1.88 1.20; O 1.06 -0.43 2.59; O -1.49 1.29 2.08; Sn 0.85 2.71 -0.53; O 0.32 1.83 -2.27; O 1.51 -0.65 -2.43; O -1.50 -1.45 2.22; O -1.07 2.92 -0.08; O -1.76 0.02 -2.68; O 0.60 -2.97 1.37; O 3.40 -0.18 0.17; Sn 2.83 0.48 1.99", "H's_wavenumbers_cm⁻¹": [1788, 818, 612], "trapped_electrons'_Kohn–Sham_level_eV": {"r²SCAN": -0.6, "HSE06": -1.2, "DD-PBE0": -2.08, "HISS": -1.75, "HSE06, relaxed": -1.27}, "formation_energy_eV": {"r²SCAN": 4.77, "HSE06": 4.59, "DD-PBE0": 4.29, "HISS": 4.97, "HSE06, relaxed": 4.52}, "of_which_the_images'_correction_in_r²SCAN_eV": 0.08, "to_add_for_a_free_energy_eV": {"note": "Those two gases can't be in equilibrium together. In H₂, water sets a far lower potential for O, which wasn't calculated."}}], "level_(+1/−1)_from_the_conduction_edge_eV": {"r²SCAN": 0.49, "HSE06": 0.41, "DD-PBE0": 0.03, "HISS": 0.29, "HSE06, relaxed": 0.35}, "stable_charge_at_the_conduction_edge,_before_any_hop": {"r²SCAN": "+1", "HSE06": "+1", "DD-PBE0": "+1", "HISS": "+1", "HSE06, relaxed": "+1"}, "those_methods_agree_on_it": true, "formation_energy_of_this_site's_vacancy_with_no_H,_before_any_settling_elsewhere,_by_charge_eV": {"+2": {"r²SCAN": 3.76, "HSE06": 3.78, "DD-PBE0": 4.66, "HISS": 4.76, "HSE06, relaxed": 3.84}, "0": {"r²SCAN": 4.07, "HSE06": 3.75, "DD-PBE0": 3.79, "HISS": 4.05, "HSE06, relaxed": 3.75}}, "energy_of_filling_it_from_H₂,_for_each_H,_with_electrons_at_the_conduction_edge_eV": {"from charge 0 to +1": {"r²SCAN": -0.28, "HSE06": 0.02, "DD-PBE0": 0.43, "HISS": 0.34, "HSE06, relaxed": 0.08}, "from charge +2 to +1": {"r²SCAN": 0.03, "HSE06": 0.0, "DD-PBE0": -0.44, "HISS": -0.38, "HSE06, relaxed": -0.01}}, "notes": ["At charge 0, in r²SCAN, the highest filled level lies over the conduction edge or within 0.6 eV of it, so in a larger cell the band may take its electrons.", "At charge −1, the film doesn't go back once the defect is undone, but in r²SCAN stays 0.57 eV over where it began."], "note_on_the_runs": "A run of rough relaxations has up to four, with the time of all and the steps of the longest.", "run_times": ["rough r²SCAN relaxations of a search, in our DFT code, 62 runs (154 atoms): 46 to 2,728 s each on 4 vCPUs (AMD EPYC, AMD EPYC 9755, Intel Xeon).", "relaxations with a learned potential, and not DFT, 2 runs (154 atoms): 3 to 6 s each on one shared H100.", "r²SCAN relaxation and single point, in our DFT code, 8 runs (154 atoms): 155 to 634 s each on 8 vCPUs (AMD EPYC, AMD EPYC 9755).", "single points in HSE06, DD-PBE0, HISS, with the search for lower states, in our DFT code, 4 runs (154 atoms): 790 to 4,155 s each on 16 vCPUs (Intel Xeon).", "HSE06 relaxation and single point, in our DFT code, 4 runs (154 atoms): 316 to 2,330 s each on 16 vCPUs (AMD EPYC, Intel Xeon).", "r²SCAN force constants by finite differences, in our DFT code, 3 runs (154 atoms): 151 to 232 s each on 8 vCPUs (AMD EPYC, AMD EPYC 9755).", "single points in HSE06, DD-PBE0, HISS, with the search for lower states, in our DFT code, 2 runs (154 atoms): 58 to 148 s each on one H100.", "HSE06 relaxation and single point, in our DFT code, 2 runs (154 atoms): 23 to 54 s each on one H100.", "the molecule O₂ in each method, in our DFT code (2 atoms): 69 s on one H200.", "the molecule H₂ in each method, in our DFT code (2 atoms): 52 s on one H200.", "single points in r²SCAN, HSE06, DD-PBE0, HISS, with the search for lower states, in our DFT code (154 atoms): 2,257 s on 32 vCPUs (AMD EPYC).", "single points in HSE06, with the search for lower states, in our DFT code (154 atoms): 32 s on one H100."]}